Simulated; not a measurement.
{"formula": "Ta3SCl7", "space_group": "Cm", "property": "orbital make-up of the electronic states", "method": {"name": "r²SCAN+rVV10, with Löwdin's projections of the states", "program": "our DFT code", "known_error": "In our tests on 61 crystals, our DFT code and VASP agreed within 0.05 eV on a centre and 1 point on a share nine times in ten, but another choice of orbitals often changes a share by 10 to 60% of itself, and typically moves a centre by 0.1 eV, or by 0.3 for an early metal's d and 0.7 for a metal's p."}, "notes": ["Our DFT code projects the states on free atoms' orbitals, made orthogonal by Löwdin's method, and our own script averages over energy, so counts and shares are approximate.", "A shell's centre is the mean energy of the middle 80% of its filled states, over all its element's atoms, and its marks are the means around their 10% and 90% points. Its count includes its share of the bonds, so a formally empty shell has one too.", "Energies are from the valence-band top, and states are counted down to −17 eV. A shell may have gaps between its marks, so its centre is a mean and needn't be a level. Weight in a distant band can pull a mark far out, and the centre too.", "The shares of the highest filled and the lowest empty state are means over any states that are degenerate with them. Those within 0.3 eV can differ, since a flatter band nearby can outweigh that state.", "The rest of the states lies in shells that aren't named, such as most elements' outer s, or in no orbital, as between the atoms. Most metals' empty p shells aren't projected on, so their neighbours' counts and shares take in part of that weight.", "These states are calculated without spin–orbit coupling, which would split Ta 5d."], "caution": "The crystal's structure or ground state is in some doubt; see the notes after the results.", "values": {"filled_shells": {"Ta 5d": {"electrons_per_atom": 3.7, "centre_eV": -2.99, "lower_mark_eV": null, "upper_mark_eV": -0.1}, "S 3p": {"electrons_per_atom": 4.3, "centre_eV": -3.35, "lower_mark_eV": -5.4, "upper_mark_eV": -1.6}, "Cl 3p": {"electrons_per_atom": 5.3, "centre_eV": -4.62, "lower_mark_eV": -6.3, "upper_mark_eV": -2.9}}, "shares_within_0.3_eV_of_the_valence_band_top_percent": {"Ta 5d": 82, "Cl 3p": 10, "S 3p": 5, "the rest": 3}, "shares_within_0.3_eV_of_the_conduction_band_bottom_percent": {"Ta 5d": 71, "Cl 3p": 22, "S 3p": 2, "the rest": 5}, "shares_of_the_highest_filled_state_percent": {"Ta 5d": 82, "Cl 3p": 10, "S 3p": 5, "the rest": 3}, "shares_of_the_lowest_empty_state_percent": {"Ta 5d": 72, "Cl 3p": 21, "S 3p": 2, "the rest": 6}}, "structure": {"cell": {"a": 11.743, "b": 6.776, "c": 8.354, "beta": 133.58}, "sites": [["Ta", "2a", 0, 0, 0], ["Ta", "4b", 0.2081, 0.2068, 0.0022], ["S", "2a", -0.0026, 0, 0.7117], ["Cl", "2a", 0.4347, 0, 0.264], ["Cl", "2a", 0.531, 0, 0.7839], ["Cl", "2a", 0.9135, 0, 0.2205], ["Cl", "4b", 0.1805, 0.2516, 0.26], ["Cl", "4b", 0.2816, 0.2482, 0.7828]], "relaxed_in": "r²SCAN+rVV10", "starting_structure": "a calculated one from the Alexandria database"}, "ground_state": {"method": "r²SCAN+rVV10", "program": "our DFT code", "energy_above_hull_meV_per_atom": 0, "magnetic_order": "none"}, "notes_on_the_results": {"notes": ["Part of Ta 5d lies far down, among the s bands, which pull its lower mark down to −8.4 eV, so that isn't given as a value.", "The remaining notes are on the crystal's structure and ground state.", "At its size, the gap in r²SCAN+rVV10 is typically 20 to 40% too narrow, by our tests, and can be under half the real one."]}, "run_times": {"this_property": ["Our DFT code, r²SCAN+rVV10 single point with density of states (11 atoms, 5×5×5 k-mesh, 11×11×11 k-mesh for the density of states): 79 s on 16 vCPUs (Intel Xeon)."]}}